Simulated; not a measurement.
{"formula": "AlP", "crystal": "AlP", "space_group": "F-43m", "property": "how much a point defect lowers the lattice thermal conductivity", "of": {"defect": "Mo on Al's site", "site": "4a (0, 0, 0)", "charge": 1, "unpaired_electrons": 2, "guest's_distance_from_that_site_in_r²SCAN_Å": 0.01, "masses_amu": {"Mo": 96.0, "Al": 27.0}, "1e20_per_cm3_as_percent_of_the_atoms": 0.2}, "series": ["Defects on Al's site in AlP, at a charge of +1, as scatterers of heat", "Mo on Al's site in AlP, at each charge, as a scatterer of heat", "Mo on Al's site in different crystals, at a charge of +1, as a scatterer of heat"], "method": {"programs": "VASP 6.6.1 for the forces, phono3py 4.13 for three-phonon scattering and the Boltzmann equation, FourPhonon 1.3 for four-phonon scattering, and our own scripts for the sum over the three lowest branches, isotope scattering (by Tamura's formula), relaxations, force constants and T-matrix", "steps": ["The defect's spin and starting structure were taken from a separate search of ours in VASP, among several structures. By that search's energies in r²SCAN, set against HSE06's band edges, this is its stable charge for Fermi levels from 0 to 1.62 eV above the valence-band top, in a gap of 2.28 eV.", "It was relaxed in r²SCAN in supercells of 64 and 216 sites, and from r²SCAN's structure in HSE06 and in PBEsol in 64, each at that method's own lattice constants, in a uniform background charge, with its spin held. Since one k-point can distort a defect in the small supercell, r²SCAN relaxed it there with 4 symmetric ones, and the force that one alone then leaves was taken out of the other two methods' relaxations. Its distances and stretching constants are given for the large supercell in r²SCAN, and for the small one in the other two. ", "In each of those, force constants were calculated for the guest and its first neighbours, and for any far-moved or spin-bearing atoms and their neighbours, by moves of ±0.02 Å, with symmetry used for equivalent atoms. In r²SCAN's small supercell that was done for the nearest 17 atoms, out to about the second neighbours, and every method takes the outer ones' part from there. HSE06 and PBEsol take the change from the small supercell to the large one from r²SCAN. Further out, to about 11 Å, the change in the force constants comes from the defect's strain and the pure crystal's third-order constants.", "Each phonon's rate of scattering is the T-matrix's, which holds to all orders for one defect in an endless crystal (after Mingo and others, 2010). It's averaged over the defect's orientations, multiplied by the concentration, and added to the phonon's other rates. A rate that is given for a frequency is a weighted mean over the phonons within about 12% of it, each scaled to it as the fourth power (or within about 20% and as the square, for the pure crystal's). So near a sharp resonance it can be far from the rate at that very frequency. Mass and bonds interfere, so their separate parts don't add up to the whole. A resonance here is a frequency at which one scattering channel's phase shift rises through an odd multiple of π/2, where that channel scatters as strongly as it can. It may be sharp or very broad, and is counted only if the shift goes on by at least 0.1π before it falls back. The shifts are found with the crystal's spectrum smoothed over about 0.2% of its highest frequency, so a resonance that needs a sharper feature of that spectrum, such as a flat band's edge, isn't counted. In 200 tests on coarser grids of frequencies and wavevectors, 96% gave the same result within 3%. In the others the lowest resonance moved by up to 60%, or was found on only one grid.", "The pure crystal was relaxed in each method, at 0 K and with no thermal expansion. HSE06's was relaxed in r²SCAN with the hybrid's change in the forces and stress added, as found in a supercell of 64 atoms.", "Its harmonic force constants come from moving each atom by ±0.02 Å, in r²SCAN in a supercell of 216 atoms. HSE06's and PBEsol's are those, plus the method's own difference from r²SCAN in 64 atoms. Each supercell has one k-point, away from Γ, and a cutoff of 420 eV. The dipoles' long-range part has VASP's Born charges in PBEsol, and the electronic permittivity in r²SCAN from our DFT code. It's multiplied by 1.00 in HSE06 and 0.90 in PBEsol, as fitted to their distant force constants.", "Its third- and fourth-order constants were fitted to the forces in small, randomly shaken supercells, in r²SCAN and in PBEsol. HSE06 has no fit of its own. It takes r²SCAN's, with the third order multiplied by 1.00, the ratio of the two methods' cubic forces in one shaken supercell.", "The conductivity is the lattice's alone, with three-phonon, four-phonon and natural isotope scattering, and is a mean over directions unless one is named. Relaxation times were summed over a mesh of 29,791 wavevectors, except in the three lowest branches, which our own script summed over 6,000 distinct ones that crowd towards Γ. There the three- and four-phonon rates are interpolated, with the three-phonon ones near Γ calculated on meshes two and four times as fine. For longer waves than were calculated, both are taken to fall as the square of the frequency. What the full solution of the Boltzmann equation adds to the relaxation times' result was taken from a mesh of 9,261 wavevectors, and the tunnelling between branches was added."], "known_error": "This method missed our pass mark against measurements at 300 K. For 11 impurities that give few free carriers, r²SCAN's added thermal resistivity is typically off by a factor of 1.6, either way, where the mark was 1.5. The worst three are off by 2.5 to 3, and the conductivity itself typically by 22%. Of 21 pairs of their samples that differ clearly, 15 are in the right order. A twelfth impurity gave no result. It's much worse for dopants that give free carriers. For five in Si, 3C-SiC and GaN, the measured added resistivity is typically four times r²SCAN's, and can be far more, probably because the carriers' own scattering is left out. So these values aren't those of a crystal with that many free carriers. The change in the force constants is cut off beyond the nearest atoms, in every method alike. Against r²SCAN's own forces for a frozen sound wave, on ten dopants, that put the bonds' part of the scattering off by about 10% in the middle of the acoustic band, and by a typical factor of 1.5 (2.7 at worst) at the lowest frequencies tested, either way. Against published calculations of 12 defects, r²SCAN's added resistivity is within 40% for nine. For three shallow dopants it's about two to four times smaller than theirs, which we haven't explained."}, "results": {"r²SCAN": {"mean_conductivity_at_300_K_without_free_carriers_W_per_m_K": {"pure": 107, "1e17 per cm³": 107, "1e18 per cm³": 105, "1e19 per cm³": 89.5, "1e20 per cm³": 49.4, "1e21 per cm³": 18.0}, "defects_per_cm3_that_lower_it_by": {"a tenth": 5e+18, "half": 8e+19}, "with_1e20_defects_per_cm3": {"fall_at_300_K_percent": 54, "added_thermal_resistivity_at_300_K_m_K_per_kW": 11, "conductivity_at_300_K_with_part_of_the_scattering_W_per_m_K": {"the change of mass alone": 53.6, "the change of the bonds alone": 83.2}, "other_conductivities_W_per_m_K": {"at 200 K": {"pure": 195, "with_defects": 69.3}, "at 400 K": {"pure": 73.8, "with_defects": 39.3}, "at 600 K": {"pure": 44.3, "with_defects": 28.0}, "with boundaries that limit free paths to 20 nm, at 300 K": {"pure": 14.5, "with_defects": 10.8}, "with boundaries that limit free paths to 100 nm, at 300 K": {"pure": 37.5, "with_defects": 21.0}, "with boundaries that limit free paths to 1000 nm, at 300 K": {"pure": 76.3, "with_defects": 33.4}}, "below_which_half_of_the_heat_is_carried_by_relaxation_times_at_300_K": {"frequency_THz": {"pure": 3.4}, "free_path_nm": {"pure": 190}}, "mean_scattering_rates_of_phonons_at_300_K_per_ns": {"1 THz": {"by_the_defects": 0.3, "by_their_mass_alone": 0.26, "by_their_bonds_alone": 0.043, "in_the_pure_crystal": 2.7}, "1.5 THz": {"by_the_defects": 2.0, "by_their_mass_alone": 1.8, "by_their_bonds_alone": 0.24, "in_the_pure_crystal": 5.5}, "2 THz": {"by_the_defects": 11, "by_their_mass_alone": 10, "by_their_bonds_alone": 0.83, "in_the_pure_crystal": 6.9}, "3 THz": {"by_the_defects": 210, "by_their_mass_alone": 190, "by_their_bonds_alone": 5.3, "in_the_pure_crystal": 25}, "4 THz": {"by_the_defects": 90, "by_their_mass_alone": 76, "by_their_bonds_alone": 25, "in_the_pure_crystal": 40}, "6 THz": {"by_the_defects": 72, "by_their_mass_alone": 50, "by_their_bonds_alone": 38, "in_the_pure_crystal": 56}}}, "lowest_resonance": {"frequency_THz": 3.0}, "the_guest's_neighbours": [{"to": "4 P", "distance_Å": 2.38, "stretching_constant_eV_per_Å2": 9.2}], "Al's_neighbours_in_the_pure_crystal": [{"to": "4 P", "distance_Å": 2.37, "stretching_constant_eV_per_Å2": 6.3}], "principal_stiffnesses_against_moving_that_atom_alone_eV_per_Å2": {"Mo": [16.0, 16.0, 16.0], "Al in the pure crystal": [11.3, 11.3, 11.3]}}, "HSE06": {"mean_conductivity_at_300_K_without_free_carriers_W_per_m_K": {"pure": 107, "1e17 per cm³": 107, "1e18 per cm³": 104, "1e19 per cm³": 87.9, "1e20 per cm³": 49.1, "1e21 per cm³": 18.1}, "defects_per_cm3_that_lower_it_by": {"a tenth": 4.4e+18, "half": 7.9e+19}, "with_1e20_defects_per_cm3": {"fall_at_300_K_percent": 54, "added_thermal_resistivity_at_300_K_m_K_per_kW": 11, "conductivity_at_300_K_with_part_of_the_scattering_W_per_m_K": {"the change of mass alone": 53.6, "the change of the bonds alone": 82.0}, "other_conductivities_W_per_m_K": {"at 200 K": {"pure": 194, "with_defects": 69.1}, "at 400 K": {"pure": 73.2, "with_defects": 38.9}, "at 600 K": {"pure": 44.3, "with_defects": 27.8}, "with boundaries that limit free paths to 20 nm, at 300 K": {"pure": 14.3, "with_defects": 10.7}, "with boundaries that limit free paths to 100 nm, at 300 K": {"pure": 36.7, "with_defects": 20.7}, "with boundaries that limit free paths to 1000 nm, at 300 K": {"pure": 75.0, "with_defects": 32.9}}, "below_which_half_of_the_heat_is_carried_by_relaxation_times_at_300_K": {"frequency_THz": {"pure": 3.2}, "free_path_nm": {"pure": 220}}, "mean_scattering_rates_of_phonons_at_300_K_per_ns": {"1 THz": {"by_the_defects": 0.31, "by_their_mass_alone": 0.26, "by_their_bonds_alone": 0.05, "in_the_pure_crystal": 2.7}, "1.5 THz": {"by_the_defects": 2.2, "by_their_mass_alone": 1.9, "by_their_bonds_alone": 0.27, "in_the_pure_crystal": 5.5}, "2 THz": {"by_the_defects": 13, "by_their_mass_alone": 11, "by_their_bonds_alone": 0.96, "in_the_pure_crystal": 6.8}, "3 THz": {"by_the_defects": 210, "by_their_mass_alone": 190, "by_their_bonds_alone": 6.6, "in_the_pure_crystal": 24}, "4 THz": {"by_the_defects": 87, "by_their_mass_alone": 72, "by_their_bonds_alone": 33, "in_the_pure_crystal": 42}, "6 THz": {"by_the_defects": 71, "by_their_mass_alone": 49, "by_their_bonds_alone": 40, "in_the_pure_crystal": 55}}}, "lowest_resonance": {"frequency_THz": 2.9}, "the_guest's_neighbours": [{"to": "4 P", "distance_Å": 2.38, "stretching_constant_eV_per_Å2": 9.2}], "Al's_neighbours_in_the_pure_crystal": [{"to": "4 P", "distance_Å": 2.37, "stretching_constant_eV_per_Å2": 6.5}], "principal_stiffnesses_against_moving_that_atom_alone_eV_per_Å2": {"Mo": [15.9, 15.9, 15.9], "Al in the pure crystal": [11.4, 11.4, 11.4]}}, "PBEsol": {"mean_conductivity_at_300_K_without_free_carriers_W_per_m_K": {"pure": 84.3, "1e17 per cm³": 84.0, "1e18 per cm³": 81.9, "1e19 per cm³": 69.6, "1e20 per cm³": 41.4, "1e21 per cm³": 16.3}, "defects_per_cm3_that_lower_it_by": {"a tenth": 4.4e+18, "half": 9.4e+19}, "with_1e20_defects_per_cm3": {"fall_at_300_K_percent": 51, "added_thermal_resistivity_at_300_K_m_K_per_kW": 12, "conductivity_at_300_K_with_part_of_the_scattering_W_per_m_K": {"the change of mass alone": 45.5, "the change of the bonds alone": 65.7}, "other_conductivities_W_per_m_K": {"at 200 K": {"pure": 153, "with_defects": 59.5}, "at 400 K": {"pure": 57.6, "with_defects": 32.2}, "at 600 K": {"pure": 34.6, "with_defects": 22.5}, "with boundaries that limit free paths to 20 nm, at 300 K": {"pure": 12.0, "with_defects": 9.02}, "with boundaries that limit free paths to 100 nm, at 300 K": {"pure": 28.6, "with_defects": 16.8}, "with boundaries that limit free paths to 1000 nm, at 300 K": {"pure": 57.2, "with_defects": 26.9}}, "below_which_half_of_the_heat_is_carried_by_relaxation_times_at_300_K": {"frequency_THz": {"pure": 2.6}, "free_path_nm": {"pure": 310}}, "mean_scattering_rates_of_phonons_at_300_K_per_ns": {"1 THz": {"by_the_defects": 0.4, "by_their_mass_alone": 0.33, "by_their_bonds_alone": 0.074, "in_the_pure_crystal": 3.0}, "1.5 THz": {"by_the_defects": 2.9, "by_their_mass_alone": 2.6, "by_their_bonds_alone": 0.44, "in_the_pure_crystal": 6.0}, "2 THz": {"by_the_defects": 20, "by_their_mass_alone": 18, "by_their_bonds_alone": 1.7, "in_the_pure_crystal": 7.8}, "3 THz": {"by_the_defects": 130, "by_their_mass_alone": 120, "by_their_bonds_alone": 18, "in_the_pure_crystal": 37}, "4 THz": {"by_the_defects": 81, "by_their_mass_alone": 48, "by_their_bonds_alone": 49, "in_the_pure_crystal": 71}, "6 THz": {"by_the_defects": 63, "by_their_mass_alone": 35, "by_their_bonds_alone": 47, "in_the_pure_crystal": 87}}}, "lowest_resonance": {"frequency_THz": 2.7}, "the_guest's_neighbours": [{"to": "4 P", "distance_Å": 2.35, "stretching_constant_eV_per_Å2": 9.6}], "Al's_neighbours_in_the_pure_crystal": [{"to": "4 P", "distance_Å": 2.37, "stretching_constant_eV_per_Å2": 6.3}], "principal_stiffnesses_against_moving_that_atom_alone_eV_per_Å2": {"Mo": [16.3, 16.3, 16.3], "Al in the pure crystal": [10.8, 10.8, 10.8]}}}, "agreement": "At 300 K, 1e20 of these defects per cm³ lower the mean conductivity by 54% in r²SCAN, 54% in HSE06 and 51% in PBEsol. So the methods agree closely on the added resistivity, whose largest value is 1.13 times the smallest. Beside that of the Al that it replaces, the guest's mean stiffness is 42% higher in r²SCAN, 40% higher in HSE06 and 51% higher in PBEsol. In every method the change of mass alone scatters more than that of the bonds. The lowest resonance is at 3.0 THz in r²SCAN, 2.9 THz in HSE06 and 2.7 THz in PBEsol.", "structure": {"host": {"cell_in_Å": {"r²SCAN": {"a": 5.473}, "HSE06": {"a": 5.47}, "PBEsol": {"a": 5.471}}, "sites_in_r²SCAN": [["Al", "4a", 0.0, 0.0, 0.0], ["P", "4c", 0.25, 0.25, 0.25]], "starting_structure": "a measured one from the Crystallography Open Database"}, "the_guest's_place_in_r²SCAN_as_fractions_of_the_cell": [0.001, 0.001, 0.999], "nearby_atoms_in_r²SCAN_in_Å_from_the_guest_with_x_along_a_and_y_in_the_plane_of_a_and_b": [["Mo", 0.0, 0.0, 0.0], ["P", 1.37, 1.37, 1.38], ["P", -1.37, -1.37, 1.37], ["P", -1.38, 1.37, -1.37], ["P", 1.37, -1.38, -1.37], ["Al", 2.76, 2.76, -0.02], ["Al", -2.76, -2.76, -0.02], ["Al", -2.76, -0.03, -2.76], ["Al", 0.02, 2.76, -2.76], ["Al", 2.76, -0.03, 2.76], ["Al", 0.02, -2.76, 2.76], ["Al", 2.76, -2.76, 0.03], ["Al", -0.03, -2.76, -2.76], ["Al", 2.76, 0.02, -2.76], ["Al", -2.76, 2.76, 0.03], ["Al", -2.76, 0.02, 2.76], ["Al", -0.03, 2.76, 2.76]]}, "notes": {"on all the methods": ["These values are for this defect alone, spread at random, with no clusters or precipitates. The higher concentrations may be far more than the crystal can dissolve.", "A charged defect comes with free carriers or with other defects that balance its charge, and their own scattering is left out, as is any heat that carriers conduct. For a shallow dopant, the free carriers can scatter more than the dopant does.", "The charge's pull on the ions is included only within the supercell. In 16 tests in r²SCAN, carrying it on to 11 Å by Coulomb's law typically raised the added resistivity by about 10% (from −4 to +21%), so it's probably a little low here, unless other charges screen that pull. The rates at the lowest frequencies typically rose by half, and at most nearly threefold, while some others fell. In 56 more tests it moved the lowest resonance by over 10% in about a tenth, and at most by a factor of two.", "Scattering by the defect's spin, or by its hopping between equivalent distortions, is left out.", "Spin–orbit coupling is left out.", "In r²SCAN, the added resistivity at 1e20 per cm³ changes by 0.15% without the finest mesh of wavevectors, by relaxation times, and by 0.11% if the second neighbours' own force constants come from the strain alone.", "The pure crystal's own force constants and scattering rates were calculated once beforehand, in 86 core-hours, which the runs below leave out.", "VASP prints its BRMIX warning once in a charged cell's first, rough run, since that starts from neutral atoms' density. That one is harmless."]}, "run_times": ["r²SCAN relaxation in VASP, 2 runs (64 to 216 atoms): 491 to 1,404 s each on 32 vCPUs (AMD EPYC).", "r²SCAN relaxation in VASP (64 atoms): 107 s on 16 vCPUs (Intel Xeon).", "r²SCAN force constants in VASP (64 atoms): 1,159 s on 16 vCPUs (AMD EPYC).", "the change in the force constants, and the supercell's stability, 4 runs: 2 s each on 4 vCPUs (AMD EPYC).", "r²SCAN force constants in VASP, 2 runs (216 atoms): 2,255 to 2,379 s each on 32 vCPUs (AMD EPYC).", "the T-matrix, and the Boltzmann equation in phono3py, 3 runs: 285 to 314 s each on 16 vCPUs (Intel Xeon).", "the scattering's phase shifts, for any resonances, 3 runs: 73 to 98 s each on 16 vCPUs (AMD EPYC, Intel Xeon).", "HSE06 relaxation in VASP (64 atoms): 425 s on 16 vCPUs (AMD EPYC).", "HSE06 single point, with the orbitals' phases, in VASP (64 atoms): 276 s on 16 vCPUs (AMD EPYC).", "HSE06 force constants in VASP, 2 runs (64 atoms): 1,260 to 1,453 s each on 16 vCPUs (AMD EPYC).", "PBEsol relaxation in VASP (64 atoms): 129 s on 16 vCPUs (AMD EPYC).", "PBEsol force constants in VASP (64 atoms): 310 s on 16 vCPUs (Intel Xeon)."]}